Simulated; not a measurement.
{"formula": "RuIn3", "space_group": "P4_2/mnm", "property": "pair of antisites", "of": {"defect": "In and Ru on each other's sites", "charge": 0}, "method": {"name": "r²SCAN supercell, relaxed in a fixed cell", "program": "dft", "known_error": "It wasn't checked against measurement; in seven tests a larger cell changed it by up to 0.34 eV, and may change it by more where the two atoms aren't neighbours or leave their sites."}, "notes": ["Two nearby atoms of unlike elements, from among In and Ru, were exchanged in a supercell of 64 atoms that repeats every 12.3 Å, and all atoms were relaxed in the fixed cell.", "Only the neutral defect was calculated, though in a crystal with a gap a charged one may cost less.", "An element's sites are numbered in the order in which the structure lists them.", "The remaining notes are on the crystal's structure and ground state.", "In an intermetallic compound, boride, carbide or silicide of a transition metal, the gap in r²SCAN can be too wide as well as too narrow."], "structure": {"cell": {"a": 7.022, "c": 7.297}, "sites": [["Ru", "4f", 0.156, 0.156, 0], ["In", "4c", 0, 0.5, 0], ["In", "8j", 0.3448, 0.3448, 0.2636]], "relaxed_in": "r²SCAN", "starting_structure": "a calculated one from the Materials Project"}, "values": {"energy_to_exchange_two_nearby_atoms_eV": 3.97}, "ground_state": {"method": "r²SCAN", "program": "dft", "energy_above_hull_meV_per_atom": 0, "magnetic_order": "none"}, "notes_on_the_results": {"notes": ["The cheapest pair is In2–Ru (2.78 Å), whose exchange takes 3.97 eV.", "The mean distance to the atoms that were nearest to each site goes from 2.75 to 2.80 Å with Ru on In2's site and from 2.73 to 2.92 Å with In on Ru's site. The distances that shorten by 0.4 Å or more, to under 3.6 Å, are 1 In–Ru from 3.17 to 2.68 Å, 1 In–Ru from 3.28 to 2.79 Å, 1 In–In from 3.85 to 3.26 Å and 1 In–In from 3.85 to 3.43 Å. Besides, 3 In move by 0.7 to 0.9 Å.", "The crystal's gap in r²SCAN is 0.39 eV, and the swap leaves no level deep in it, and no free electrons or holes.", "A learned potential (PET-OMat) gave DFT its first guesses, and found no other low minimum by pushing the atoms around this pair, leaving aside any in which it goes back. Also relaxed: In2–Ru (2.69 Å), 0.18 eV higher; In1–Ru (2.65 Å), 0.25 eV higher."]}, "run_times": {"this_property": ["The learned potential PET-OMat, relaxations of a supercell with an antisite pair (64 atoms, 3 defect positions): 35 s on 16 vCPUs (AMD EPYC).", "r²SCAN relaxation in a fixed cell, 6 runs (64 atoms, 2×2×2 k-mesh): from 2.7 min (4 steps) to 33 min (11 steps) on 16 vCPUs, summing to 64 min.", "r²SCAN single point, 8 runs (64 atoms): from 3.2 min to 8.5 min (both of those: 2×2×2 k-mesh, spin-polarised) on 16 vCPUs, summing to 46 min.", "r²SCAN single point (16 atoms, 32 k-points): 7 s on 4 vCPUs (AMD EPYC).", "Together these used 29 vCPU-hours.", "Its runs, timed or not, include those on the perfect crystal."]}}